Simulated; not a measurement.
{"formula": "Mg30CrVO32", "space_group": "P4/mmm", "property": "relaxed structure and formation energy", "method": {"name": "r²SCAN+U (U = 1 eV on Cr and 1 eV on V)", "program": "dft", "known_error": "On oxides and halides with a U in our tests, it missed measured formation enthalpies by 0.03 eV per atom and volumes by 1% on average. Its competing phases and elements may have used any of our builds. Put on one zero, their energies agreed within 0.13 meV per atom in nine of ten, but about one magnetic run in fifty ended in another state."}, "notes": ["A learned potential took the relaxation's first steps, and DFT finished it. No distortion of lower symmetry was looked for, except any that an order of spins or orbitals brings, so the crystal may be unstable against one.", "The hull is built from a list of measured and predicted phases of these elements, in the same method. Most of those were relaxed by a learned potential and then loosely by DFT, which in a few left the potential's cell as it was.", "The energies of the metals with a U, and of O₂, F₂ and Cl₂, each have a shift that is fitted to measured formation enthalpies.", "A label such as Mg1 counts that element's sites, in the structure's order.", "The formation energy is relative to hcp Mg, Cr's fitted energy, V's fitted energy and O₂'s fitted energy.", "In our tests on oxides, the gap in r²SCAN with a U missed measured ones by 0.5 eV on average, and was about as often too wide as too narrow.", "r²SCAN+U can choose the wrong magnetic order, or give one to a crystal that really has none."], "caution": "Some of these results are doubtful; see the notes after them.", "structure": {"cell": {"a": 8.452, "c": 8.394}, "sites": [["Mg", "1a", 0, 0, 0], ["Mg", "1b", 0, 0, 0.5], ["Mg", "2e", 0, 0.5, 0.5], ["Mg", "2f", 0, 0.5, 0], ["Mg", "4j", 0.2493, 0.2493, 0], ["Mg", "4k", 0.2496, 0.2496, 0.5], ["Mg", "8s", 0.2498, 0, 0.2499], ["Mg", "8t", 0.2477, 0.5, 0.2491], ["Cr", "1c", 0.5, 0.5, 0], ["V", "1d", 0.5, 0.5, 0.5], ["O", "2g", 0, 0, 0.2504], ["O", "2h", 0.5, 0.5, 0.2439], ["O", "4i", 0, 0.5, 0.2513], ["O", "4l", 0.2486, 0, 0], ["O", "4m", 0.2495, 0, 0.5], ["O", "4n", 0.2402, 0.5, 0], ["O", "4o", 0.2463, 0.5, 0.5], ["O", "8r", 0.2505, 0.2505, 0.2501]], "relaxed_in": "r²SCAN+U (U = 1 eV on Cr and 1 eV on V)", "before_relaxation": {"source": "a calculated one from the Materials Project", "space_group": "P4/mmm", "cell": {"a": 8.563, "c": 8.508}, "sites": [["Mg", "1a", 0, 0, 0], ["Mg", "1b", 0, 0, 0.5], ["Mg", "2e", 0, 0.5, 0.5], ["Mg", "2f", 0, 0.5, 0], ["Mg", "4j", 0.2495, 0.2495, 0], ["Mg", "4k", 0.2492, 0.2492, 0.5], ["Mg", "8s", 0.25, 0, 0.2498], ["Mg", "8t", 0.2475, 0.5, 0.2493], ["Cr", "1c", 0.5, 0.5, 0], ["V", "1d", 0.5, 0.5, 0.5], ["O", "2g", 0, 0, 0.2503], ["O", "2h", 0.5, 0.5, 0.2443], ["O", "4i", 0, 0.5, 0.2512], ["O", "4l", 0.2486, 0, 0], ["O", "4m", 0.2494, 0, 0.5], ["O", "4n", 0.2402, 0.5, 0], ["O", "4o", 0.2457, 0.5, 0.5], ["O", "8r", 0.2505, 0.2505, 0.2502]]}}, "values": {"formation_energy_eV_per_atom": -2.967, "energy_above_hull_meV_per_atom": 22, "band_gap_eV": 1.42, "density_g_per_cm3": 3.72, "volume_Å3_per_atom": 9.37, "magnetic_order": "ferrimagnetic", "kind_of_order_is_decided_in_this_method": false, "net_moment_μB_per_formula_unit": 1.0, "dimensions_of_bonding": 3, "is_polar": false, "nearest_neighbours_Å": {"Mg–O": 2.03, "Cr–O": 2.05, "V–O": 2.14}, "neighbours": {"Mg1, Mg2, Mg3, Mg4, Mg5, Mg6, Mg7 and Mg8": "6 O at 2.03 to 2.13 Å [MgO₆ octahedron, angles 88 to 94°]", "Cr": "6 O (2 at 2.05 and 4 at 2.20 Å) [CrO₆ octahedron]", "V": "6 O (4 at 2.14 and 2 at 2.15 Å) [VO₆ octahedron]", "O1, O3, O4, O5 and O8": "6 Mg at 2.09 to 2.13 Å", "O2": "1 Cr at 2.05 Å, 4 Mg at 2.13 Å and 1 V at 2.15 Å", "O6": "5 Mg (1 at 2.03, 2 at 2.09 and 2 at 2.12 Å) and 1 Cr at 2.20 Å", "O7": "5 Mg (1 at 2.08, 2 at 2.11 and 2 at 2.12 Å) and 1 V at 2.14 Å"}, "shortest_distances_of_other_pairs_Å": {"Mg–Mg": 2.96, "Mg–Cr": 2.99, "Mg–V": 2.99}, "lowest_mixture_of_other_formulas": [{"formula": "MgO", "space_group": "Fm-3m", "share_of_atoms": 0.917, "formation_energy_eV_per_atom": -3.047, "structure_is_from": "the Materials Project"}, {"formula": "MgV2O4", "space_group": "I4_1/a", "share_of_atoms": 0.055, "formation_energy_eV_per_atom": -2.7, "structure_is_from": "the Materials Project"}, {"formula": "MgCr2O4", "space_group": "Fd-3m", "share_of_atoms": 0.018, "formation_energy_eV_per_atom": -2.621, "structure_is_from": "the Materials Project"}, {"formula": "Cr", "share_of_atoms": 0.01}], "energy_above_that_mixture_meV_per_atom": 22}, "notes_on_the_results": {"notes": ["Through its 6 O, each Mg shares edges with 10 to 12 Mg, 0 to 1 Cr and 0 to 1 V, and corners with 4 to 6 Mg (Mg–O–Mg 176 to 180°), 0 to 2 Cr and 0 to 2 V. Through its 6 O, Cr shares edges with 12 Mg, and corners with 4 Mg and 2 V. Through its 6 O, V shares edges with 12 Mg, and corners with 4 Mg and 2 Cr.", "The lowest calculated mixture of competing phases rests on the fitted energy of Cr, with which that metal's compounds are usually off by 0.1 eV for each of its atoms, and seldom by over 0.3. Alloys and other metal-rich compounds of Cr are left out in r²SCAN+U, and one of them might lower the mixture.", "The magnetic order is undecided, since the lowest states are too close to rank with confidence.", "Occupations of the d shells' natural orbitals, out of 1 for each spin, with U = 1 eV on Cr and 1 eV on V: Cr, majority 1.00, 0.99 × 3, 0.22 and minority 0.16, 0.12, 0.07 × 2, 0.05; V, majority 0.99 × 3, 0.16, 0.15 and minority 0.14, 0.13, 0.05 × 3.", "The electrons with a U may settle in several states, and this is the lowest that a search found in this cell.", "Whether the band gap is direct is left open, since the calculated cell is nearly 32 copies of a smaller one, whose bands it folds together."]}, "run_times": {"relaxation_and_ground_state": ["The learned potential PET-OMat, first guess at the structure, which DFT may not use (64 atoms): 8 s on 4 vCPUs (AMD EPYC).", "r²SCAN+U single point, 17 runs (spin-polarised): from 7 s (64 atoms, 3×3×3 k-mesh, light settings) to 3.9 min (128 atoms, 48 k-points) on 16 vCPUs, summing to 10 min.", "r²SCAN+U search for the lowest filling of the orbitals, 2 runs (64 atoms, 4 k-points, spin-polarised, light settings): 71 s to 3.4 min each on 4 vCPUs (Intel Xeon).", "r²SCAN+U relaxation, 3 runs (spin-polarised, 6 steps): from 18 s (64 atoms, 3×3×3 k-mesh) to 6.0 min (128 atoms, 48 k-points) on 16 vCPUs, summing to 6.9 min.", "r²SCAN+U single point with band energies, 2 runs (64 atoms, 96 k-points, spin-polarised): 1.7 min (bands at 22 k-points) and 2.2 min (bands at 52 k-points) on 16 vCPUs (Intel Xeon).", "Together these used 5.9 vCPU-hours."]}}